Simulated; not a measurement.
{"formula": "V2Os3Si2", "space_group": "R3m", "property": "band gap", "method": {"name": "HSE06, without phonons or spin–orbit coupling, but for the values that name the coupling", "program": "dft", "known_error": "In our tests on 13 compounds of Ru, Rh or Os without moments, to which it gave under 2.3 eV, HSE06's gap was always wider than the measured one, by 0.35 eV on average."}, "notes": ["HSE06's band edges were sought on its k-mesh, at points where the ground state's bands lie at or near their edges, and where its own levels pointed to a narrower gap. So a place that symmetry doesn't fix is usually taken from those bands, and is only rough.", "The change that spin–orbit coupling makes to the gap is from HSE06 made self-consistent with it.", "Coordinates of k are in the reciprocal axes of the conventional cell."], "caution": "The crystal's structure or ground state is in some doubt; see the notes after the results.", "structure": {"cell": {"a": 4.128, "c": 20.169}, "sites": [["V", "3a", 0, 0, 0], ["V", "3a", 0, 0, 0.4879], ["Os", "3a", 0, 0, 0.1195], ["Os", "3a", 0, 0, 0.6181], ["Os", "3a", 0, 0, 0.8693], ["Si", "3a", 0, 0, 0.2524], ["Si", "3a", 0, 0, 0.7391]], "relaxed_in": "r²SCAN", "starting_structure": "a calculated one from the Open Quantum Materials Database"}, "values": {"band_gap_eV": 0.68, "gap_type": "indirect", "valence_top_at": "near k = (0, 0, 0.34)", "conduction_bottom_at": "zone-boundary point k = (0, 0.5, 1)", "least_direct_gap_eV": 1.31, "least_direct_gap_at": "near k = (0.05, 0.47, 1)", "band_gap_with_spin_orbit_eV": 0.52, "least_direct_gap_with_spin_orbit_eV": 1.19}, "ground_state": {"method": "r²SCAN", "program": "dft", "energy_above_hull_meV_per_atom": 10, "band_gap_eV": 0.0, "band_gap_with_spin_orbit_eV": 0.0, "magnetic_order": "none"}, "notes_on_the_results": {"notes": ["The structure was relaxed as a metal's, since r²SCAN leaves it no gap.", "The remaining notes are on the crystal's structure and ground state.", "The ground state's bands, in r²SCAN, touch or overlap only slightly, and that functional can close a real gap."]}, "run_times": {"this_property": ["HSE06 single point with band energies (7 atoms, 196 k-points, bands at 4 k-points): 46 s on 16 vCPUs (Intel Xeon).", "HSE06+SOC single point with band energies (7 atoms, 196 k-points, bands at 4 k-points): 7.6 min on 16 vCPUs (Intel Xeon).", "Together these used 2.2 vCPU-hours."]}}